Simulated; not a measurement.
{"molecule": "GaH2Et", "what": "The cross section and rate for the ionisation of ethyldihydridogallium by electrons, with its polarisability, in the gas", "formula": "C2H7Ga", "ligands": {"Et": "ethyl"}, "about": "Each species is calculated as one molecule in vacuum, in its lowest form found. Molecules are chosen to fill series, and some have never been made.", "series": ["The ions of MH2Et, in the gas", "The ions of GaEtX2, in the gas", "The ions of GaH2X, in the gas", "The ions of GaHₙEt, in the gas", "The ions of GaH₃₋ₙEtₙ, in the gas"], "method": {"structure": "The lowest form found of the neutral, a singlet, from starts that the learned potential OrbMol-v2 proposed. It was relaxed in ωB97X-D3(BJ), in PySCF.", "cross_section": "The binary-encounter-Bethe (BEB) model of Kim and Rudd (Phys. Rev. A 50, 3954), a formula with no fitted constant, on the binding and kinetic energies of Hartree–Fock orbitals from PySCF 2.15.1. Those are in def2-TZVP. The level with the largest share (100%) of the orbital that ωB97X-D3(BJ)'s ion lacks is moved to ωB97M-V's vertical ionisation energy, as is any that lies above that, and the others keep Hartree–Fock's energies, which are often too deep. The rates depend strongly on those levels, so they're rougher than the peak. It's the total over all the ions that a collision gives, but leaves out excitation followed by autoionisation. Orbitals of like energies are listed together. Atoms beyond Ne have that basis uncontracted, and SBKJC core potentials, after Huo and Kim (Chem. Phys. Lett. 319, 576). Ionisation from those cores is left out.", "on_G₀W₀'s_levels": "The same sum, on ωB97X-D3(BJ)'s orbitals in that basis, with their binding energies from PySCF's G₀W₀ (density-fitted, by analytic continuation), and with no level moved. Each estimates a band of the photoelectron spectrum, without spin–orbit coupling, though beyond about 20 eV a real band often breaks up into satellites. Levels that DFT puts deeper than 40 eV only keep DFT's energies, and are marked so. A level's make-up is Löwdin's, in the free atoms' orbitals.", "dipole_and_polarisability": "ωB97M-V without its VV10 term, in PySCF, with all electrons in x2c-TZVPPall and diffuse functions. The polarisability is the electronic part alone, from the dipole in small static fields."}, "checks_against_measurements": ["On 13 measured peak cross sections of main-group molecules (etchants, CO2 and halides of Si, Ga, Ge and Sn), BEB on Hartree–Fock's levels is off by a mean of 1.54 Å² (20.6%), and it misses the limits that were set beforehand (20% in values, 50% in their differences, and 85% of those with the right sign). Its mean signed error is -9.8%, and its largest is 3.71 Å². Its differences between related molecules are 38% off, and 10 of the 11 that are clearly not zero have the right sign. On those 13, BEB on G₀W₀'s levels is off by 22.7%, and misses the limits too. On 7 more (alcohols, oxides of nitrogen and C2H2), which are too few to judge, the two are off by 12.5% and 20.6%, or 16.1% and 19.5% with a rough value for SiMe4.", "The rates, and the cross sections away from the peak, aren't checked.", "On 240 measured photoelectron bands up to 20 eV, of 50 small closed-shell molecules with no metal (matched in order), G₀W₀ is off by a mean of 0.24 eV (1.6%) and at most 1.0 eV, which passes the limit of 3% that was set beforehand. On 58 measured first bands of closed shells, many with heavy atoms, G₀W₀ is off by a mean of 0.15 eV (1.3%) and at most 0.5 eV, which passes the limit of 3% that was set beforehand. Radicals' aren't checked.", "On 16 measured polarisabilities (of hydrides, halides, three metallocenes and OsO4), ωB97M-V is off by a mean of 0.31 Å³ (3.6%), which passes the limit of 6% that was set beforehand, as do its trends. It had no case like this one, so this counts as unchecked."], "vertical_ionisation_energy_eV": {"ωB97M-V": 9.78, "PBE0-D3(BJ)": 9.6, "r²SCAN-D4": 9.49, "B2GP-PLYP-D3(BJ)": 9.77, "CCSD(T)": 9.87}, "Hartree–Fock_orbitals_[binding_eV,kinetic_eV,electrons]": [[10.4, 31.5, 2, "moved to the ionisation energy"], [11.3, 22.1, 2], [13.2, 28.0, 2], [13.8, 30.7, 2], [14.9, 24.1, 2], [16.2, 24.4, 2], [16.3, 21.2, 2], [22.6, 35.0, 2], [27.4, 38.9, 2], [31.6, 349.6, 10], [122.8, 166.8, 6], [178.7, 88.6, 2], [305.1, 435.9, 4]], "BEB_cross_section_Å²": {"10 eV": 0.0302, "12 eV": 0.405, "15 eV": 1.37, "20 eV": 3.58, "30 eV": 6.62, "50 eV": 9.05, "70 eV": 9.51, "100 eV": 9.21, "200 eV": 7.34, "500 eV": 4.44, "1000 eV": 2.77}, "its_peak": {"eV": 72, "Å²": 9.52}, "BEB_rate_coefficient_for_Maxwellian_electrons_m³_per_s": {"kT = 2 eV": {"value": 2.3e-16, "with_the_methods'_highest_and_lowest_ionisation_energies": [2.2e-16, 2.6e-16]}, "kT = 3 eV": {"value": 1.9e-15, "with_the_methods'_highest_and_lowest_ionisation_energies": [1.9e-15, 2.1e-15]}, "kT = 5 eV": {"value": 1.3e-14, "with_the_methods'_highest_and_lowest_ionisation_energies": [1.3e-14, 1.3e-14]}, "kT = 10 eV": {"value": 6.7e-14, "with_the_methods'_highest_and_lowest_ionisation_energies": [6.6e-14, 6.8e-14]}}, "on_G₀W₀'s_levels": {"G₀W₀_levels_[binding_eV,kinetic_eV,electrons,make-up]": [[10.0, 33.3, 2, "52% C 2p, 26% H 1s"], [10.9, 24.8, 2, "61% H 1s, 32% Ga 4p"], [12.7, 28.8, 2, "52% C 2p, 46% H 1s"], [13.1, 31.4, 2, "69% C 2p, 24% H 1s"], [14.2, 26.2, 2, "48% C 2p, 35% H 1s"], [15.3, 25.2, 2, "64% C 2p, 31% H 1s"], [15.4, 21.7, 2, "34% Ga 4s, 33% C 2p"], [20.2, 38.2, 2, "37% C 2s, 36% H 1s"], [24.0, 75.1, 2, "52% C 2s, 26% H 1s"], [26.0, 343.4, 10, "97% Ga 3d"], [105.0, 165.7, 6, "100% Ga 3p", "DFT's"], [155.8, 87.9, 2, "99% Ga 3s", "DFT's"], [279.2, 435.5, 4, "99% C 1s", "DFT's"]], "BEB_cross_section_Å²": {"10 eV": 0.00221, "12 eV": 0.399, "15 eV": 1.51, "20 eV": 3.93, "30 eV": 7.19, "50 eV": 9.71, "70 eV": 10.2, "100 eV": 9.85, "200 eV": 7.9, "500 eV": 4.82, "1000 eV": 3.01}, "its_peak": {"eV": 72, "Å²": 10.2}, "BEB_rate_coefficient_for_Maxwellian_electrons_m³_per_s": {"kT = 2 eV": 2.4e-16, "kT = 3 eV": 2.1e-15, "kT = 5 eV": 1.4e-14, "kT = 10 eV": 7.2e-14}, "agreement": "Its first level, at 9.98 eV, is 2% above ωB97M-V's vertical ionisation energy. Its peak is 7% above that on Hartree–Fock's levels, and its rate at kT = 3 eV is 8% above theirs."}, "in_ωB97M-V": {"dipole_moment_D": 0.75, "mean_polarisability_Å³": 8.52}, "atoms_in_ωB97X-D3(BJ)_Å": "Ga 0.000 0.000 0.000; H -0.299 -0.732 -1.359; H -1.088 0.959 0.608; C 1.877 0.517 2.236; C 1.714 -0.272 0.933; H 1.802 1.594 2.064; H 1.099 0.257 2.960; H 2.845 0.327 2.712; H 1.822 -1.348 1.115; H 2.517 -0.024 0.227", "run_times": ["ωB97X-D3(BJ) relaxations of a neutral species, with its vibrations, and its single points in four functionals and with spin–orbit coupling, and its ions at that structure, its Hartree–Fock orbitals and its dipole in small fields, in PySCF (10 atoms): 284 s on 4 vCPUs (AMD EPYC).", "ωB97X-D3(BJ) single points of a neutral and its cation, with the neutral's Hartree–Fock orbitals and G0W0 levels, in PySCF (10 atoms): 51 s on 4 vCPUs (AMD EPYC)."]}